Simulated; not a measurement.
{"formula": "La2ZnN2", "space_group": "I4/mmm", "property": "optical response and colour of a metal", "method": {"name": "r²SCAN", "program": "dft", "known_error": "In our tests on 21 metals, its reflectance near 633 nm missed the measured one by 4 percentage points in the median, but by 19 to 28 in copper, TiN and AuAl₂, and in an earlier test by 38 in VN."}, "notes": ["The spectrum is that of independent particles, without local fields or spin–orbit coupling. The free electrons' damping isn't calculated, but taken as 0.1 eV. The transitions between bands are smeared by 0.1 eV, and their lifetimes, which would smooth peaks and dips, are left out.", "r²SCAN misplaces the f levels of La, so the transitions from or to them are unreliable.", "The lowest plasmon is taken as the first energy at which ε₁ rises through zero with an ε₂ under 2, or under 5 if that zero is sharp. The strongest peak of energy loss can lie far higher."], "values": {"unscreened_plasma_energy_of_free_electrons_eV": 4.26, "least_unscreened_plasma_energy_over_polarisations_eV": 3.56, "polarisation_of_plasmon_and_onset": "along c", "lowest_plasmon_eV": 3.11, "interband_onset_eV": null, "width_of_clear_window_above_plasmon_eV": 0.0, "reflectance_percent": {"450 nm": 34, "550 nm": 47, "633 nm": 41, "650 nm": 41}, "permittivity_at_633_nm": {"ε1": -0.56, "ε2": 2.9}, "interband_ε2": {"0.5 eV": 18, "0.75 eV": 20, "1 eV": 19, "1.25 eV": 14, "1.5 eV": 8.6, "2 eV": 2.5, "3 eV": 4.1, "5 eV": 5.9}, "plasmonic_quality_−ε1/ε2_at_633_nm": 0.19, "colour_CIELAB": {"L*": 73, "a*": -11, "b*": 11, "C*": 16}, "sunlight_absorbed_by_an_opaque_piece_percent": 54, "daylight_through_a_10_nm_film_percent": 49, "width_of_hyperbolic_range_eV": 0.79, "absorption_of_a_small_sphere_in_water_um2_per_um3": {"400 to 700 nm": 25, "700 to 1350 nm": 12}, "mean_interband_ε2_from_800_to_2500_nm": 16}, "structure": {"cell": {"a": 3.773, "c": 12.681}, "sites": [["La", "4e", 0, 0, 0.349], ["Zn", "2a", 0, 0, 0], ["N", "4e", 0, 0, 0.1572]], "relaxed_in": "r²SCAN", "starting_structure": "a calculated one from the Alexandria database"}, "ground_state": {"method": "r²SCAN", "program": "dft", "energy_above_hull_meV_per_atom": 121, "magnetic_order": "none"}, "notes_on_the_results": {"notes": ["A reflectance is a flat surface's at normal incidence, and the colour is that of its mirror reflection in daylight. They and ε are means over polarisations. The film is free-standing, and the sunlight is AM1.5G. The sphere is far smaller than the wavelength, and a value for a range is a mean over photon energy.", "The crystal is so anisotropic that the film is calculated from the whole tensor of ε, and not from its mean. The film's value is the daylight that passes through flat grains which are much wider than the wavelength, averaged over all their orientations, for unpolarised light that falls face on. A single crystal 10 nm thick would pass 40 to 57%, depending on its orientation. A film whose grains are far smaller than its thickness would pass 48%, by Bruggeman's effective medium. We haven't tested either model of the grains against a measured film, and grains of a size between them can give a value outside both.", "The free electrons' plasma energy is 4.26 eV (3.6 across c and 5.4 along c). The plasmon is given for light polarised along c, where the crystal conducts best. With the transitions between bands, the lowest plasmon lies at 3.11 eV, where that polarisation's ε₁ rises through zero and ε₂, with the free electrons' part, is 2.7. With such a loss a zero counts only if its width is under a fifth of its energy, and this one's width is 0.51 eV. By axis, the lowest plasmons are: none under 8 eV (a zero at 1.33 eV is too damped) across c and 3.11 eV along c.", "Up to 8 eV, the mean ε₂ of the transitions between bands has local peaks of 10 at 2.5 eV and 7.4 at 5.6 eV. For light polarised along c, the ε₂ of the transitions between bands is already over 1 at 0.3 eV, the lowest energy that is looked at, so no onset is given. It is over 1 at the plasmon, so no clear window, in which it would stay under 1, opens there.", "At 633 nm, by axis, ε is 6.3 + 1.9i across c and −14 + 5.0i along c. Depending on the polarisation, it reflects 20% across c and 85% along c, a contrast of 65 points.", "Between 0.5 and 5 eV, a small sphere of it in water absorbs with its most prominent peak at 2.67 eV, where its cross-section for each volume is 44 μm² per μm³ and ε is −2.5 + 3.4i for the polarisation that absorbs most. The sphere's plasmon needs ε₁ near −3.5 and a small ε₂.", "From 1.59 eV to 2.38 eV the crystal is hyperbolic: ε₁ is negative for one polarisation and positive for another, and in both larger in size than ε₂. The loss matters least at 2.00 eV, where ε is 6.8 + 1.9i across c and −13 + 4.5i along c. Its lower end is set by the positive ε₁, and just beyond it ε is 2.5 + 2.5i across c. Its upper end is set by the positive ε₁, and just beyond it ε is 11 + 11i across c."]}, "run_times": {"this_property": ["r²SCAN single point with independent-particle optics (5 atoms, 800 k-points, 400-point k-mesh for the optics, 75 bands, k·p interpolation between the k-points): 45 s on 4 vCPUs (AMD EPYC)."]}}